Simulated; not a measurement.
{"formula": "NaTl2GdF6", "space_group": "I4/m", "property": "magnetic ground state among collinear orders", "method": {"name": "r²SCAN", "program": "dft", "known_error": "On compounds whose moments are Gd's in our tests, it told rightly whether a magnet has a net moment or is an antiferromagnet in 74 of 88, and gave a net moment to 14 of the 68 antiferromagnets. Its competing phases and elements may have used any of our builds. Put on one zero, their energies agreed within 0.13 meV per atom in nine of ten, but about one magnetic run in fifty ended in another state."}, "notes": ["The moments are spins alone, and a site's is that within a sphere whose radius is about 0.4 of its atom's shortest bond.", "The values with spin–orbit coupling rest on a further run, with no atom moved and the spins started along c. All the others leave it out.", "Without spin–orbit coupling, the gap in r²SCAN of a halide of Tl or Pb is typically about 10% too narrow.", "With spin–orbit coupling a gap in r²SCAN is usually too narrow, so it needn't be nearer the real one than the gap without."], "caution": "Some of these results are doubtful; see the notes after them.", "structure": {"cell": {"a": 6.219, "c": 9.008}, "sites": [["Na", "2a", 0, 0, 0], ["Tl", "4d", 0, 0.5, 0.25], ["Gd", "2b", 0, 0, 0.5], ["F", "4e", 0, 0, 0.254], ["F", "8h", 0.2013, 0.3059, 0]], "relaxed_in": "r²SCAN", "starting_structure": "a calculated one, made by putting other elements into a structure from the Materials Project or the Crystallography Open Database and relaxing it with the learned potential PET-OMat"}, "values": {"magnetic_order": "ferromagnetic", "kind_of_order_is_decided_in_this_method": false, "net_moment_μB_per_formula_unit": 7.0, "magnetisation_T": 0.47, "site_moments_μB": {"Gd": 6.83}, "with_spin_orbit": {"sizes_of_spin_moments_μB": {"Gd": 6.81}, "net_spin_moment_μB_per_formula_unit": 6.97}, "without_it_on_the_same_k_points": {"sizes_of_spin_moments_μB": {"Gd": 6.83}, "net_spin_moment_μB_per_formula_unit": 7.0}}, "ground_state": {"method": "r²SCAN", "program": "dft", "energy_above_hull_meV_per_atom": 58}, "notes_on_the_results": {"notes": ["The lowest orders that were compared lie within 1 meV per magnetic atom of each other, so in this method the crystal would order only below about 10 K, if at all, unless other pairs of spins couple more strongly.", "The magnetic order is undecided, since the lowest states are too close to rank with confidence. One of them has opposed spins and no net moment, and the values are for another.", "This is the lowest state found from four collinear starts. With the full k-points, and relaxed only where that promised a gain, the best other state, in which the share of Gd–Gd pairs that are opposed is none at 6.22 Å and all at 6.29 Å, lies within 0.1 meV per Gd of it."]}}